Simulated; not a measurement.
{"formula": "BaAu4Sn12", "space_group": "Im-3", "property": "electric field gradients and quadrupole couplings", "method": {"name": "r²SCAN", "program": "dft", "known_error": "These runs use's own PAW data, which differ from the ground state's."}, "notes": ["The gradients are for atoms at rest. Vzz is the tensor's principal value of largest size. A coupling is the size of eQVzz/h, for the isotope's tabulated quadrupole moment Q (Stone, IAEA, INDC(NDS)-0833, 2021).", "Spin–orbit coupling is left out, which can move the gradients at and beside Au and Sn. In our tests it moved some heavy elements' by next to nothing, and Bi's in Bi₂Se₃ by over half."], "caution": "Some of these results are doubtful; see the notes after them.", "values": {"sites": {"Ba": {"Vzz_1e21_V_per_m2": 0.0}, "Au": {"Vzz_1e21_V_per_m2": 7.6, "asymmetry": 0.0, "Vzz_axis": "along ⟨111⟩", "isotope": "197Au", "quadrupole_coupling_size_MHz": 100, "highest_NQR_line_MHz": 50.2}, "Sn": {"Vzz_1e21_V_per_m2": -8.92, "asymmetry": 0.64}}}, "structure": {"cell": {"a": 9.666}, "sites": [["Ba", "2a", 0, 0, 0], ["Au", "8c", 0.25, 0.25, 0.25], ["Sn", "24g", 0, 0.1553, 0.3512]], "relaxed_in": "r²SCAN", "starting_structure": "a calculated one from the Open Quantum Materials Database"}, "ground_state": {"method": "r²SCAN", "program": "dft", "energy_above_hull_meV_per_atom": 0, "magnetic_order": "none"}, "notes_on_the_results": {"notes": ["Among the atoms of Au, Vzz lies along 4 different directions.", "By Löwdin's projections in the DFT code, Au's d orbitals hold 9.54 electrons, and dxy + dx²−y² − (dxz + dyz)/2 − dz² is −0.04, with z along the axis of Vzz. These counts move charge from anions to cations, so they compare only between sites with like neighbours, and to about 0.03 electron. A positive imbalance makes Vzz more positive, but uneven p orbitals, which aren't counted, often outweigh it.", "The gradient at Au is less sure than the known error says. Those of linear gold(I) were 11 to 38% too small, and those of square-planar gold(III) up to 1.9 mm/s off, most of all where the measured one is near zero.", "At Sn, a coarser mesh of k-points may change the gradient by up to a quarter, or by 0.04 × 10²¹ V/m² where it is small."]}, "run_times": {"this_property": ["r²SCAN single point with electric field gradients (17 atoms, 8×8×8 k-mesh): 81 s on 4 vCPUs (Intel Xeon).", "r²SCAN single point with electric field gradients on a coarser k-mesh as a check (17 atoms, 6×6×6 k-mesh): 60 s on 4 vCPUs (Intel Xeon).", "r²SCAN single point (17 atoms, 6×6×6 k-mesh): 30 s on 4 vCPUs (AMD EPYC).", "Together these used 11 vCPU-minutes."]}}